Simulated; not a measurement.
{"formula": "ZnSnP2", "space_group": "I-42d", "property": "relaxed structure and ground state", "method": {"name": "LDA", "program": "dft", "in_general": "The crystal is relaxed with density functional theory in a plane-wave PAW code, using LDA, the local density approximation, with spin. DFT starts from a learned potential's guess (PET-MAD or PET-OMat) where that lies near the starting structure, and from the starting structure too where the guess goes far. A few collinear magnetic orders are tried wherever a moment survives, and the relaxation keeps the starting symmetry unless such an order lowers it. All this is at 0 K, for perfectly ordered crystals, without zero-point energy, spin–orbit coupling, a Hubbard U or long-range dispersion forces.", "caveats": ["Its PAW files were made for PBE, and in tests two programs' LDA formation energies typically differed by 0.01 eV per atom, and by 0.02 in oxides."]}, "structure": {"cell": {"a": 5.571, "c": 11.183}, "sites": [["Zn", "4a", 0, 0, 0], ["Sn", "4b", 0, 0, 0.5], ["P", "8d", 0.224, 0.25, 0.125]], "relaxed_in": "LDA", "starting_structure": "a calculated one from the Materials Project", "before_relaxation": {"space_group": "I-42d", "cell": {"a": 5.648, "c": 11.324}, "sites": [["Zn", "4a", 0, 0, 0], ["Sn", "4b", 0, 0, 0.5], ["P", "8d", 0.2286, 0.25, 0.125]]}}, "values": {"volume_Å3_per_atom": 21.69, "density_g_per_cm3": 4.71, "formation_energy_eV_per_atom": -0.184, "band_gap_eV": 0.81, "least_direct_gap_eV": 0.81, "magnetic_order": "none"}, "notes_on_the_results": {"notes": ["Relaxed ZnSnP₂: space group I-42d, 8 atoms in the primitive cell, 21.69 Å³ per atom, 4.71 g/cm³", "Neighbours: Zn has 4 P at 2.33 Å [ZnP₄ tetrahedron]. Sn has 4 P at 2.50 Å [SnP₄ tetrahedron]. P has 2 Zn at 2.33 Å and 2 Sn at 2.50 Å. The shortest Zn–Sn distance is 3.94 Å, Zn–Zn 3.95 Å and Sn–Sn 3.95 Å.", "Formation energy: −0.184 eV per atom, from hcp Zn (space group P6_3/mmc), white Sn (space group I4_1/amd; LDA puts this form 18 meV per atom lower than grey Sn) and black P (space group Cmce; measured enthalpies start from red P or else from white P, which lies higher).", "Magnetism: no moments survive from a start with parallel spins.", "Band gap (LDA): 0.81 eV, direct, at Γ."]}, "run_times": {"this_calculation": ["LDA single point, 3 runs (8 atoms): from 5 s (245 k-points) to 12 s (256 k-points) on 4 vCPUs, summing to 29 s.", "LDA relaxation (8 atoms, 147 k-points, 4 steps): 12 s on 4 vCPUs (AMD EPYC).", "LDA single point with band energies, 2 runs (8 atoms, 147 k-points): 4 s (bands at 3 k-points) and 13 s (bands at 90 k-points) on 4 vCPUs (AMD EPYC).", "Together these used 3.9 vCPU-minutes."]}}